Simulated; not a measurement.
{"formula": "Mn2SiO4", "space_group": "Pnma", "property": "sound speeds, the Debye temperature, and rough estimates of the thermal conductivity", "method": {"name": "Christoffel's equation for sound, starting from the crystal as relaxed in revPBE", "program": "dft", "run_in": "revPBE", "by_quantity": ["Debye temperature, longitudinal speed of sound, transverse speed of sound: revPBE, from the elastic constants"], "in_general": "The elastic constants, from strained cells in the ground state's own method, give the speeds and the Debye temperature. Cahill's model gives the conductivity of a glass, and Slack's formula a rough one for the crystal, with no scattering calculated and the anharmonicity guessed from Poisson's ratio. In our test on 51 measured crystals, with r²SCAN's elastic constants, Slack's was typically off by a factor of 2.6, either way. The ground state's own program gives the stresses. Our own scripts fit the elastic constants to them, and apply the published formulas."}, "structure": {"cell": {"a": 10.767, "b": 6.345, "c": 4.965}, "sites": [["Mn", "4a", 0, 0, 0], ["Mn", "4c", 0.2168, 0.25, 0.4854], ["Si", "4c", 0.4036, 0.25, 0.9256], ["O", "4c", 0.0469, 0.25, 0.7119], ["O", "4c", 0.406, 0.25, 0.2564], ["O", "8d", 0.1634, 0.5405, 0.2863]], "relaxed_in": "revPBE", "starting_structure": "a measured one from the Crystallography Open Database"}, "values": {"longitudinal_sound_speed_of_a_polycrystal_in_km/s": 6.2, "shear_sound_speed_of_a_polycrystal_in_km/s": 2.96, "Debye_mean_of_the_sound_speeds_in_km/s": 3.28, "highest_sound_speed_in_any_direction_in_km/s": 7.33, "lowest_sound_speed_in_any_direction_in_km/s": 2.1, "acoustic_impedance_of_a_polycrystal_in_MRayl": 24.5, "Debye_temperature_from_the_elastic_constants_in_K": 425, "least_lattice_thermal_conductivity_at_300_K_by_Cahill's_model_in_W/(m_K)": 1.08, "lattice_thermal_conductivity_at_300_K_by_Slack's_formula_in_W/(m_K)": 1.2}, "notes_on_the_results": {"notes": ["Sound, from the elastic constants by the DFT code's revPBE: in a polycrystal 6.20 km/s lengthwise and 2.96 in shear, from a bulk modulus of 106 GPa, a shear modulus of 34.7 GPa and a density of 3.95 g/cm³. Its acoustic impedance is 24.5 MRayl.", "The three waves' speeds in km/s are 5.84, 2.97 and 2.10 along a; 6.70, 2.97 and 2.10 along b; 7.33, 2.97 and 2.97 along c. Over all directions they range from 2.10 to 7.33.", "Debye temperature: 425 K, from a mean speed of 3.28 km/s, which is over the single crystal's directions and weights the slowest waves most.", "Cahill's model gives 1.08 W/(m K) at 300 K for the conductivity that its lattice would have as a glass, which is roughly the least that it could have.", "Slack's formula gives 1.2 W/(m K) at 300 K, for 28 atoms in the primitive cell and a Grüneisen parameter of 2.15, which is only guessed from Poisson's ratio, 0.35. No scattering of phonons was calculated."]}, "run_times": {"this_calculation": ["revPBE relaxation in a fixed cell for the elastic constants, 7 runs (28 atoms, 60 k-points, spin-polarised): from 19 s (1 step) to 2.5 min (7 steps) on 16 vCPUs, summing to 9.8 min."]}}